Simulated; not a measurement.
{"formula": "TiCo4Al3", "space_group": "I4/mmm", "property": "plasma frequency and Fermi velocity", "method": {"name": "r²SCAN", "program": "The DFT code and BoltzTraP2 26.3.1", "known_error": "In our tests on 28 metals, its plasma frequencies missed the measured ones by 13% in the median and were mostly too high, most of all in the magnets Fe and FeSn, at 1.7 and 2.6 times the measured."}, "notes": ["BoltzTraP2 interpolated the bands from 525 irreducible k-points. The sums over the Fermi surface are at 300 K, without spin–orbit coupling. The plasma frequency is Drude's, unscreened. All electrons are taken to have one mean free path λ, which isn't calculated. Correlations that make electrons heavier are left out.", "These are the figures of the magnetic order that is given, and can change much with that order.", "The remaining notes are on the crystal's structure and ground state.", "r²SCAN puts the magnetic metals Cr, Fe and Co too low in energy beside many of their compounds, so one that has been made can seem unstable, most of all where that element is among its competing phases.", "r²SCAN can give a metal moments that are too large, or that the real one lacks, and can choose the wrong order."], "values": {"plasma_frequency_eV": 3.9, "rms_fermi_velocity_1e5_m_per_s": 5.21, "resistivity_times_mean_free_path_1e-16_ohm_m2": 17.3, "lowest_plasma_frequency_eV": 0.77, "highest_plasma_frequency_eV": 4.74, "resistivity_times_mean_free_path_along_best_axis_1e-16_ohm_m2": 11.7, "resistivity_times_mean_free_path_along_worst_axis_1e-16_ohm_m2": 380}, "structure": {"cell": {"a": 4.096, "c": 11.3}, "sites": [["Ti", "2a", 0, 0, 0], ["Co", "8g", 0, 0.5, 0.1262], ["Al", "2b", 0, 0, 0.5], ["Al", "4e", 0, 0, 0.2518]], "relaxed_in": "r²SCAN", "starting_structure": "a calculated one from the Alexandria database"}, "ground_state": {"method": "r²SCAN", "program": "dft", "energy_above_hull_meV_per_atom": 14, "magnetic_order": "antiferromagnetic"}, "notes_on_the_results": {"notes": ["The plasma frequency is 4.74 eV in the ab plane and 0.77 along c, with a root mean square of 3.90. On their own k-mesh, these sums have 0.25 states per eV and atom at the Fermi level.", "The resistivity times λ is 11.7 × 10⁻¹⁶ Ω m² in the ab plane and 380 along c, with a harmonic mean of 17.3."]}, "run_times": {"this_property": ["r²SCAN single point with band energies, 5 runs (8 atoms, 864 k-points, spin-polarised): from 14 s (bands at 87 k-points) to 38 s (bands at 525 k-points) on 16 vCPUs (AMD EPYC), summing to 1.9 min.", "BoltzTraP2, band interpolation and Boltzmann transport, 3 runs (8 atoms, 8 bands): from 5 s (87 irreducible k-points) to 7 s (525 irreducible k-points) on 4 vCPUs (Intel Xeon), summing to 19 s.", "Together these used 32 vCPU-minutes."]}}